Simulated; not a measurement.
{"material": "amorphous Hf₆₃Zr₂₇Y₁₀ oxide", "nominal_atomic_percent": {"Hf": 21.36, "O": 66.1, "Y": 3.39, "Zr": 9.15}, "how_its_cells_were_made": "The learned potential PET-MAD-S 1.6 cooled 6 melts of about 101 atoms (starting temperature 4300 to 4500 K) at 95 to 99 K/ps, with its pressure corrected to DFT's, to 45% of their starting temperature, and then to 300 K in a few ps. VASP, in r²SCAN+rVV10 without spin, then relaxed each glass's atoms and volume at 0 K. Springs kept the hot anions from pairing. So fast a quench leaves more disorder than a real glass has, and the composition may really crystallise or unmix.", "cell": "Number 5 of 6. One cell's values scatter about the glass's.", "atoms_in_the_cell": {"Hf": 22, "O": 68, "Y": 4, "Zr": 9}, "structure": {"method": "A learned potential's quench, last relaxed in r²SCAN+rVV10 by our DFT code.", "cubic_cell_side_angstrom": 10.795, "positions_angstrom": {"Hf": [[7.43, 2.03, 10.01], [9.77, 4.71, 3.95], [1.79, 0.92, 0.06], [4.75, 6.99, 3.34], [4.77, 3.99, 9.68], [7.46, 8.22, 0.79], [0.85, 1.83, 3.19], [6.1, 0.59, 7.31], [5.73, 0.93, 3.97], [7.34, 4.03, 6.94], [2.68, 9.69, 8.38], [1.82, 7.05, 4.89], [8.8, 0.08, 2.1], [4.03, 6.02, 7.08], [1.62, 4.09, 9.53], [0.27, 9.9, 5.25], [0.61, 8.63, 10.66], [9.25, 5.78, 10.0], [10.02, 7.8, 2.73], [8.97, 1.78, 5.27], [4.23, 2.67, 1.61], [6.68, 7.62, 8.28]], "O": [[3.16, 6.81, 2.15], [6.45, 10.49, 5.51], [5.45, 4.56, 6.4], [5.83, 8.6, 10.11], [6.15, 9.36, 7.57], [9.01, 1.21, 9.16], [1.65, 2.33, 7.6], [5.86, 5.39, 3.72], [7.46, 1.96, 6.68], [10.51, 7.32, 9.25], [7.73, 1.04, 3.68], [5.18, 6.12, 8.92], [3.36, 8.27, 4.47], [1.57, 10.57, 6.87], [3.43, 0.11, 9.9], [8.81, 3.8, 2.45], [8.19, 8.82, 2.74], [0.53, 2.36, 10.02], [7.99, 7.39, 9.79], [8.75, 6.5, 1.12], [3.53, 8.13, 7.25], [2.44, 8.24, 9.76], [3.1, 2.83, 10.52], [6.35, 3.28, 8.66], [0.29, 4.92, 8.28], [0.56, 3.7, 2.35], [7.14, 10.25, 0.97], [3.3, 4.42, 8.29], [10.7, 2.92, 4.71], [2.66, 5.41, 10.69], [0.76, 8.11, 6.33], [6.38, 0.46, 9.25], [4.1, 0.08, 7.28], [6.03, 7.04, 1.61], [0.66, 7.21, 1.25], [3.26, 4.13, 2.69], [9.93, 2.8, 7.05], [9.73, 9.23, 0.99], [1.97, 5.8, 6.53], [8.31, 5.38, 8.09], [1.7, 0.54, 4.47], [4.04, 10.69, 4.63], [5.54, 2.86, 3.19], [10.3, 5.41, 5.82], [0.62, 6.05, 3.55], [5.22, 4.56, 0.7], [8.67, 6.35, 3.66], [4.25, 9.1, 1.27], [10.68, 1.22, 1.5], [1.57, 9.99, 1.06], [5.78, 8.53, 4.05], [4.92, 2.04, 5.61], [1.02, 8.73, 3.61], [0.86, 10.44, 9.37], [8.23, 3.81, 5.12], [2.55, 3.17, 5.24], [5.53, 2.09, 0.11], [2.48, 1.51, 1.96], [5.78, 7.16, 6.38], [8.35, 3.97, 10.53], [9.77, 0.25, 6.41], [3.67, 5.9, 4.88], [8.45, 7.74, 7.05], [9.66, 8.61, 4.68], [8.3, 1.7, 0.98], [10.11, 0.49, 3.81], [4.85, 0.64, 2.14], [0.13, 4.82, 0.13]], "Y": [[7.68, 7.92, 4.92], [7.07, 5.02, 1.94], [4.15, 7.22, 0.08], [2.92, 9.84, 2.81]], "Zr": [[2.92, 1.26, 5.97], [0.87, 3.91, 6.47], [10.63, 1.18, 8.08], [4.48, 3.98, 4.57], [1.72, 5.41, 1.72], [10.23, 6.83, 7.26], [4.82, 9.08, 5.84], [5.26, 10.52, 0.21], [9.91, 3.08, 0.87]]}}, "density": {"method": "The volume that VASP's r²SCAN+rVV10 gave after the learned potential's quench.", "known_error": "It was 4% from the measured density (root mean square) in 45 oxide glasses and dense films.", "g_per_cm3": 8.17}, "thermal_conductivity": {"method": "Calculated by the harmonic theory of Allen and Feldman, in r²SCAN+rVV10 without spin, by our plane-wave PAW DFT code. That relaxed the cell's atoms again at its volume, to 0.003 eV/Å, and found its force constants by perturbation theory, at 500 eV and Γ. They were interpolated to 4×4×4 wavevectors, with the long-ranged forces of the Born charges. A mode's diffusivity sums its couplings to the others by the heat flux, and we gave that sum's delta function a Gaussian's standard deviation of 1.1 meV, which is four spacings of the lower half of the modes. The modes have Bose–Einstein statistics, and the structure is frozen at every temperature. Anharmonicity, the long free paths of sound waves, any electrons' heat and a film's interfaces are left out.", "known_error": "It usually reads low, and it failed its check on films. For about 55 bulk oxide glasses at room temperature, it gave a median 0.8 of the measured value, and 0.65 to 1.1 for eight in ten. About a quarter of those were measured as diffusivities, which we multiplied by our own heat capacities. For 19 oxide and nitride films the median was 0.8 too, but that range was 0.5 to 1.6, and it predicted the changes between one laboratory's films no better than assuming none. In–Zn and In–Ga–Zn oxides read 0.45 to 0.75, and no oxide of Hf or Zr could be checked. Other temperatures are nearly unchecked, and the cold values can be much lower still, as Si₃N₄'s was at 100 K.", "at_300_k_w_per_m_k": 0.955, "along_x_y_and_z_at_300_k_w_per_m_k": [0.926, 0.973, 0.967], "by_temperature_w_per_m_k": {"100 K": 0.457, "150 K": 0.646, "200 K": 0.786, "250 K": 0.886, "300 K": 0.955, "400 K": 1.04, "500 K": 1.09, "600 K": 1.11}}, "dielectric_response": {"method": "Perturbation theory in r²SCAN+rVV10 by our DFT code, on a shifted 2×2×2 mesh, with the ions' part from the harmonic modes at Γ. One soft mode can dominate that part in a cell.", "known_error": "These weren't themselves checked against measurements. In 356 oxide cells both constants were a median 2% above those of a method in VASP, whose static constant erred by about 25% against measured oxides. That one was 1.6 to 1.8 times too high for five of nine films with much La or Zr, and only 0.4 to 0.6 of the four highest measured constants, those of Nb₂O₅, SrTa₂O₆, LaLuO₃ and a bismuth borate.", "electronic_dielectric_constant": 4.52, "static_dielectric_constant": 22.1, "mean_born_charges_e": {"Hf": 4.99, "O": -2.53, "Y": 3.98, "Zr": 5.1}}, "run_times": ["r²SCAN+rVV10 relaxation, perturbation theory with a field and Allen–Feldman sums in our DFT code (103 atoms): 777 s on 16 vCPUs (AMD EPYC)."]}